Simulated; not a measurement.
{"formula": "YFe6Si6", "space_group": "P6/mmm", "property": "relaxed structure and formation energy", "method": {"name": "r²SCAN", "program": "dft", "known_error": "On magnetic metals in our tests, it missed measured formation enthalpies by 0.08 eV per atom and volumes by 2% on average. Its competing phases and elements may have used any of our builds. Put on one zero, their energies agreed within 0.13 meV per atom in nine of ten, but about one magnetic run in fifty ended in another state."}, "notes": ["A learned potential took the relaxation's first steps, and DFT finished it. No distortion of lower symmetry was looked for, except any that an order of spins or orbitals brings, so the crystal may be unstable against one.", "The hull is built from a list of measured and predicted phases of these elements, in the same method. Most of those were relaxed by a learned potential and then loosely by DFT, which in a few left the potential's cell as it was.", "In our tests the cohesive energies of 22 transition metals missed by 0.4 eV per atom on average, and a compound carries its elements' errors in proportion.", "The states at the Fermi level are averaged over about 0.1 eV.", "A label such as Si1 counts that element's sites, in the structure's order.", "The formation energy is relative to hcp Y (ferromagnetic in r²SCAN, unlike the real metal; the moments lower that metal by about 40 meV per Y atom), ferromagnetic bcc Fe and diamond Si.", "r²SCAN puts the magnetic metals Cr, Fe and Co too low in energy beside many of their compounds, so one that has been made can seem unstable, most of all where that element is among its competing phases. In our tests, the formation energies of CoSb, Co₂P, Zr₂Co, HfCo₂, FeGe, FeSi and Cr₃Si lay about 0.1 to 0.2 eV per atom above measured ones, but those of Pt's alloys with Cr or Fe (CrPt₃, FePt, FePt₃ and Fe₃Pt) lay about as far below.", "r²SCAN can give a metal moments that are too large, or that the real one lacks, and can choose the wrong order."], "structure": {"cell": {"a": 4.964, "c": 7.907}, "sites": [["Y", "1a", 0, 0, 0], ["Fe", "6i", 0.5, 0, 0.2517], ["Si", "2c", "1/3", "2/3", 0], ["Si", "2d", "1/3", "2/3", 0.5], ["Si", "2e", 0, 0, 0.3516]], "relaxed_in": "r²SCAN", "before_relaxation": {"source": "a guess, made by putting other elements into a known structure and scaling its cell", "space_group": "P6/mmm", "cell": {"a": 4.92, "c": 7.924}, "sites": [["Y", "1a", 0, 0, 0], ["Fe", "6i", 0.5, 0, 0.2489], ["Si", "2c", "1/3", "2/3", 0], ["Si", "2d", "1/3", "2/3", 0.5], ["Si", "2e", 0, 0, 0.343]]}}, "values": {"formation_energy_eV_per_atom": -0.351, "energy_above_hull_meV_per_atom": 41, "cohesive_energy_eV_per_atom": 4.98, "band_gap_eV": 0.0, "states_at_fermi_level_per_eV_per_atom": 0.34, "unenhanced_sommerfeld_coefficient_mJ_per_K2_per_mol_of_atoms": 0.81, "density_g_per_cm3": 5.83, "volume_Å3_per_atom": 12.98, "magnetic_order": "antiferromagnetic", "kind_of_order_is_decided_in_this_method": true, "net_moment_μB_per_formula_unit": 0.0, "dimensions_of_bonding": 3, "is_polar": false, "nearest_neighbours_Å": {"Si–Si": 2.35, "Fe–Si": 2.43, "Y–Si": 2.78}, "neighbours": {"Y": "8 Si (2 at 2.78 and 6 at 2.87 Å) and 12 Fe at 3.18 Å", "Fe": "6 Si (2 at 2.43, 2 at 2.45 and 2 at 2.61 Å), 4 Fe at 2.48 Å and 2 Y at 3.18 Å", "Si1": "6 Fe at 2.45 Å, 3 Y at 2.87 Å and 3 Si at 2.87 Å", "Si2": "6 Fe at 2.43 Å and 3 Si at 2.87 Å", "Si3": "1 Si at 2.35 Å, 6 Fe at 2.61 Å and 1 Y at 2.78 Å"}, "lowest_mixture_of_other_formulas": [{"formula": "FeSi", "space_group": "P2_13", "share_of_atoms": 0.615, "formation_energy_eV_per_atom": -0.276, "structure_is_from": "the Materials Project"}, {"formula": "YFe2Si2", "space_group": "I4/mmm", "share_of_atoms": 0.385, "formation_energy_eV_per_atom": -0.578, "structure_is_from": "the Materials Project"}], "energy_above_that_mixture_meV_per_atom": 41}, "notes_on_the_results": {"notes": ["Another structure of this formula, one built by analogy with a form of YFe₆Ge₆, in space group Cmcm, lies 8 meV per atom below the crystal. That structure has a formation energy of −0.359 eV per atom and 12.9 Å³ per atom, and is listed with 26 atoms in its primitive cell. On its own mesh of k-points, that structure's gap is zero in r²SCAN."]}, "run_times": {"relaxation_and_ground_state": ["The learned potential PET-OMat, first guess at the structure, which DFT may not use (13 atoms): 10 s on 4 vCPUs (AMD EPYC).", "r²SCAN single point, 9 runs (13 atoms): from 8 s (245 k-points, light settings) to 20 s (245 k-points, spin-polarised, light settings) on 4 vCPUs (AMD EPYC), summing to 2.2 min.", "r²SCAN single point, 15 runs (spin-polarised): from 9 s (13 atoms, 245 k-points, light settings) to 23 s (26 atoms, 120 k-points, light settings) on 16 vCPUs (AMD EPYC), summing to 3.5 min.", "r²SCAN relaxation, 3 runs (13 atoms, 320 k-points, spin-polarised): from 11 s (6 steps) to 40 s (9 steps) on 16 vCPUs (AMD EPYC), summing to 65 s.", "r²SCAN single point (13 atoms, 245 k-points, spin-polarised, light settings): 37 s on 16 vCPUs (AMD EPYC).", "r²SCAN single point with band energies (13 atoms, 700 k-points, bands at 129 k-points, spin-polarised): 29 s on 16 vCPUs (AMD EPYC).", "Together these used 1.7 vCPU-hours."]}}